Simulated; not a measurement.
{"material": "amorphous Si₀.₈Be₀.₂O₁.₈ on 4H-SiC", "family": "amorphous insulators on GaN and silicon carbide", "design": {"channel": "4H-SiC", "host": "Si", "guest": "Be", "share": 0.2, "nitrogen": 0}, "what": "one periodic stack of amorphous Si₀.₈Be₀.₂O₁.₈ and 4H-SiC(0001), with two interfaces", "formula": "Be8C120H24O84Si152", "method": "Quenched from the melt with the learned potential PET-MAD, and partly relaxed in r²SCAN with the channel's inner planes held. The barriers use this stack's line-up, HSE06 edges for the channel, and dielectric-dependent PBE0 edges for the vibrating glass. The channel is two mirrored halves, whose backs are capped with hydrogen and face each other across a gap.", "check_against_measurements": {"summary": "Barriers for holes were compared with 18 photoemission values from three groups, mostly of simple oxides on GaN. A change of insulator within one group's values was 0.63 eV off, against 1.03 eV for predicting no change, but among the metal oxides alone it was hardly better than predicting no change. Barriers for electrons failed the same check (1.6 eV off, no better than no change), and oxynitrides, the interface's own dipole and the other properties are unchecked.", "properties": {"barrier for holes": {"bar": "missed, with an error in a change of 0.63 eV, where 0.5 was allowed and predicting no change gives 1.03", "least_change_taken_as_resolved": "0.65 eV"}}, "failed": {"barrier for electrons": "an error in a change of 1.63 eV, against a bar of 0.50 and 1.60 for predicting no change"}}, "known_limit": "Against 12 measured cases on GaN and SiC, ten of this method's conduction edges were within about 0.8 eV, as often high as low. MgO's was about 3 eV too low, and that of an oxide of Al and Ti 1.5 eV too high. So a change in the barrier for electrons between insulators was no better than predicting none.", "caveats": ["By our own rule, a cell is partly crystallised if its cations' strongest Bragg peak is over half a perfect crystal's. Glassy ones have 0.15 to 0.4 of it, and some lie between.", "The hybrid's gaps of these glasses can miss those of real films by about 2 eV either way. Silica's is 9.9 eV against a measured 8.9 (Afanas'ev and Stesmans, 2000), and MgO's barriers on GaN are 2.3 eV for holes and 0.1 for electrons, against a measured 1.2 and 2.8 (Supardan and colleagues, 2019)."], "against_photoemission": "This very pair wasn't compared. In the check's SiO₂ on 4H-SiC, the insulator's conduction edge over the channel's valence edge is 0.13 eV above one group's measured value, and the barrier for holes is 0.88 eV above one group's measured value. This design may miss by another amount.", "quench_ps": 13.8, "partly_crystallised": false, "strongest_bragg_peak_of_the_cations": 0.265, "barriers_ev": {"electrons": 3.419, "holes": 2.74}, "r2scan_gap_at_one_k_point_ev": 2.793, "largest_force_left_ev_angstrom": 0.1, "structure_from_learned_potential": {"lattice_angstrom": [[9.228, 5.328, 0.0], [-9.228, 5.328, 0.0], [0.0, 0.0, 45.002]], "sites_fractional": [["Si", 0.0024, 0.5046, 0.6107], ["Si", 0.174, 0.8413, 0.6109], ["Si", 0.0055, 0.007, 0.6075], ["Si", 0.1682, 0.3366, 0.6077], ["Si", 0.34, 0.6703, 0.6094], ["Si", 0.3412, 0.1765, 0.6095], ["Si", 0.4992, 0.5038, 0.6079], ["Si", 0.6708, 0.8473, 0.6083], ["Si", 0.5015, 0.0051, 0.6068], ["Si", 0.6718, 0.3339, 0.6132], ["Si", 0.8359, 0.6775, 0.6114], ["Si", 0.8403, 0.1729, 0.607], ["C", 0.1712, 0.6711, 0.597], ["C", 0.3362, 0.0074, 0.5951], ["C", 0.1732, 0.1724, 0.5944], ["C", 0.3331, 0.5028, 0.5941], ["C", 0.5012, 0.8374, 0.5941], ["C", 0.5085, 0.3399, 0.596], ["C", 0.6687, 0.675, 0.5965], ["C", 0.8384, 0.0056, 0.5935], ["C", 0.6716, 0.1715, 0.5952], ["C", 0.8348, 0.506, 0.598], ["C", 0.0042, 0.8378, 0.5961], ["C", 0.0036, 0.3409, 0.5943], ["Si", 0.1673, 0.6671, 0.5539], ["Si", 0.3332, 0.0013, 0.5531], ["Si", 0.1682, 0.1676, 0.5527], ["Si", 0.3327, 0.5002, 0.5526], ["Si", 0.4999, 0.8335, 0.5525], ["Si", 0.502, 0.3342, 0.5536], ["Si", 0.6674, 0.6683, 0.5535], ["Si", 0.8338, 0.0006, 0.5523], ["Si", 0.6676, 0.1681, 0.5531], ["Si", 0.833, 0.5009, 0.5544], ["Si", 0.0006, 0.8336, 0.5536], ["Si", 0.0006, 0.3351, 0.5527], ["C", 0.1667, 0.5, 0.5391], ["C", 0.3333, 0.8333, 0.5391], ["C", 0.1667, 1.0, 0.5391], ["C", 0.3333, 0.3333, 0.5391], ["C", 0.5, 0.6667, 0.5391], ["C", 0.5, 0.1667, 0.5391], ["C", 0.6667, 0.5, 0.5391], ["C", 0.8333, 0.8333, 0.5391], ["C", 0.6667, 1.0, 0.5391], ["C", 0.8333, 0.3333, 0.5391], ["C", 0.0, 0.6667, 0.5391], ["C", 0.0, 0.1667, 0.5391], ["Si", 0.1667, 0.5, 0.4971], ["Si", 0.3333, 0.8333, 0.4971], ["Si", 0.1667, 1.0, 0.4971], ["Si", 0.3333, 0.3333, 0.4971], ["Si", 0.5, 0.6667, 0.4971], ["Si", 0.5, 0.1667, 0.4971], ["Si", 0.6667, 0.5, 0.4971], ["Si", 0.8333, 0.8333, 0.4971], ["Si", 0.6667, 1.0, 0.4971], ["Si", 0.8333, 0.3333, 0.4971], ["Si", 0.0, 0.6667, 0.4971], ["Si", 0.0, 0.1667, 0.4971], ["C", 0.1667, 0.6667, 0.483], ["C", 0.3333, 0.0, 0.483], ["C", 0.1667, 0.1667, 0.483], ["C", 0.3333, 0.5, 0.483], ["C", 0.5, 0.8333, 0.483], ["C", 0.5, 0.3333, 0.483], ["C", 0.6667, 0.6667, 0.483], ["C", 0.8333, 0.0, 0.483], ["C", 0.6667, 0.1667, 0.483], ["C", 0.8333, 0.5, 0.483], ["C", 0.0, 0.8333, 0.483], ["C", 0.0, 0.3333, 0.483], ["Si", 0.1667, 0.6667, 0.4411], ["Si", 0.3333, 0.0, 0.4411], ["Si", 0.1667, 0.1667, 0.4411], ["Si", 0.3333, 0.5, 0.4411], ["Si", 0.5, 0.8333, 0.4411], ["Si", 0.5, 0.3333, 0.4411], ["Si", 0.6667, 0.6667, 0.4411], ["Si", 0.8333, 0.0, 0.4411], ["Si", 0.6667, 0.1667, 0.4411], ["Si", 0.8333, 0.5, 0.4411], ["Si", 0.0, 0.8333, 0.4411], ["Si", 0.0, 0.3333, 0.4411], ["C", 1.0, 0.5, 0.4272], ["C", 0.1667, 0.8333, 0.4272], ["C", 0.0, 0.0, 0.4272], ["C", 0.1667, 0.3333, 0.4272], ["C", 0.3333, 0.6667, 0.4272], ["C", 0.3333, 0.1667, 0.4272], ["C", 0.5, 0.5, 0.4272], ["C", 0.6667, 0.8333, 0.4272], ["C", 0.5, 1.0, 0.4272], ["C", 0.6667, 0.3333, 0.4272], ["C", 0.8333, 0.6667, 0.4272], ["C", 0.8333, 0.1667, 0.4272], ["Si", 1.0, 0.5, 0.3852], ["Si", 0.1667, 0.8333, 0.3852], ["Si", 0.0, 0.0, 0.3852], ["Si", 0.1667, 0.3333, 0.3852], ["Si", 0.3333, 0.6667, 0.3852], ["Si", 0.3333, 0.1667, 0.3852], ["Si", 0.5, 0.5, 0.3852], ["Si", 0.6667, 0.8333, 0.3852], ["Si", 0.5, 1.0, 0.3852], ["Si", 0.6667, 0.3333, 0.3852], ["Si", 0.8333, 0.6667, 0.3852], ["Si", 0.8333, 0.1667, 0.3852], ["C", 0.1667, 0.6667, 0.3711], ["C", 0.3333, 0.0, 0.3711], ["C", 0.1667, 0.1667, 0.3711], ["C", 0.3333, 0.5, 0.3711], ["C", 0.5, 0.8333, 0.3711], ["C", 0.5, 0.3333, 0.3711], ["C", 0.6667, 0.6667, 0.3711], ["C", 0.8333, 0.0, 0.3711], ["C", 0.6667, 0.1667, 0.3711], ["C", 0.8333, 0.5, 0.3711], ["C", 0.0, 0.8333, 0.3711], ["C", 0.0, 0.3333, 0.3711], ["H", 0.1667, 0.6667, 0.3474], ["H", 0.3333, 0.0, 0.3474], ["H", 0.1667, 0.1667, 0.3474], ["H", 0.3333, 0.5, 0.3474], ["H", 0.5, 0.8333, 0.3474], ["H", 0.5, 0.3333, 0.3474], ["H", 0.6667, 0.6667, 0.3474], ["H", 0.8333, 0.0, 0.3474], ["H", 0.6667, 0.1667, 0.3474], ["H", 0.8333, 0.5, 0.3474], ["H", 0.0, 0.8333, 0.3474], ["H", 0.0, 0.3333, 0.3474], ["Si", 0.9958, 0.4989, 0.0029], ["Si", 0.1631, 0.8296, 0.0002], ["Si", 0.0013, 0.0043, 0.0018], ["Si", 0.1642, 0.331, 0.9997], ["Si", 0.3237, 0.6617, 0.9991], ["Si", 0.337, 0.1672, 0.9998], ["Si", 0.4973, 0.4959, 0.0012], ["Si", 0.6687, 0.8269, 0.9987], ["Si", 0.4972, 0.9885, 0.9941], ["Si", 0.6618, 0.3314, 0.0014], ["Si", 0.8294, 0.6633, 0.001], ["Si", 0.8325, 0.1644, 0.9995], ["C", 0.1632, 0.665, 0.0156], ["C", 0.3336, 0.9968, 0.0117], ["C", 0.1706, 0.1685, 0.0145], ["C", 0.3301, 0.4983, 0.0128], ["C", 0.4983, 0.8264, 0.0115], ["C", 0.4985, 0.3313, 0.0156], ["C", 0.6644, 0.6624, 0.0146], ["C", 0.83, 0.9975, 0.0142], ["C", 0.6625, 0.1618, 0.0112], ["C", 0.829, 0.4972, 0.0149], ["C", 0.997, 0.8326, 0.0133], ["C", 0.9981, 0.3318, 0.0142], ["Si", 0.1667, 0.6668, 0.0567], ["Si", 0.3341, 0.9995, 0.0549], ["Si", 0.168, 0.1674, 0.0562], ["Si", 0.3325, 0.4999, 0.0556], ["Si", 0.4997, 0.8324, 0.0547], ["Si", 0.4996, 0.3328, 0.0568], ["Si", 0.6662, 0.6662, 0.0563], ["Si", 0.8321, 0.9994, 0.056], ["Si", 0.6652, 0.1648, 0.0549], ["Si", 0.8322, 0.4995, 0.0568], ["Si", 0.9996, 0.8333, 0.056], ["Si", 0.9998, 0.3328, 0.0562], ["C", 0.1667, 0.5, 0.0698], ["C", 0.3333, 0.8333, 0.0698], ["C", 0.1667, 1.0, 0.0698], ["C", 0.3333, 0.3333, 0.0698], ["C", 0.5, 0.6667, 0.0698], ["C", 0.5, 0.1667, 0.0698], ["C", 0.6667, 0.5, 0.0698], ["C", 0.8333, 0.8333, 0.0698], ["C", 0.6667, 1.0, 0.0698], ["C", 0.8333, 0.3333, 0.0698], ["C", 0.0, 0.6667, 0.0698], ["C", 0.0, 0.1667, 0.0698], ["Si", 0.1667, 0.5, 0.1119], ["Si", 0.3333, 0.8333, 0.1119], ["Si", 0.1667, 1.0, 0.1119], ["Si", 0.3333, 0.3333, 0.1119], ["Si", 0.5, 0.6667, 0.1119], ["Si", 0.5, 0.1667, 0.1119], ["Si", 0.6667, 0.5, 0.1119], ["Si", 0.8333, 0.8333, 0.1119], ["Si", 0.6667, 1.0, 0.1119], ["Si", 0.8333, 0.3333, 0.1119], ["Si", 0.0, 0.6667, 0.1119], ["Si", 0.0, 0.1667, 0.1119], ["C", 0.1667, 0.6667, 0.1259], ["C", 0.3333, 0.0, 0.1259], ["C", 0.1667, 0.1667, 0.1259], ["C", 0.3333, 0.5, 0.1259], ["C", 0.5, 0.8333, 0.1259], ["C", 0.5, 0.3333, 0.1259], ["C", 0.6667, 0.6667, 0.1259], ["C", 0.8333, 0.0, 0.1259], ["C", 0.6667, 0.1667, 0.1259], ["C", 0.8333, 0.5, 0.1259], ["C", 0.0, 0.8333, 0.1259], ["C", 0.0, 0.3333, 0.1259], ["Si", 0.1667, 0.6667, 0.1679], ["Si", 0.3333, 0.0, 0.1679], ["Si", 0.1667, 0.1667, 0.1679], ["Si", 0.3333, 0.5, 0.1679], ["Si", 0.5, 0.8333, 0.1679], ["Si", 0.5, 0.3333, 0.1679], ["Si", 0.6667, 0.6667, 0.1679], ["Si", 0.8333, 0.0, 0.1679], ["Si", 0.6667, 0.1667, 0.1679], ["Si", 0.8333, 0.5, 0.1679], ["Si", 0.0, 0.8333, 0.1679], ["Si", 0.0, 0.3333, 0.1679], ["C", 1.0, 0.5, 0.1817], ["C", 0.1667, 0.8333, 0.1817], ["C", 0.0, 0.0, 0.1817], ["C", 0.1667, 0.3333, 0.1817], ["C", 0.3333, 0.6667, 0.1817], ["C", 0.3333, 0.1667, 0.1817], ["C", 0.5, 0.5, 0.1817], ["C", 0.6667, 0.8333, 0.1817], ["C", 0.5, 1.0, 0.1817], ["C", 0.6667, 0.3333, 0.1817], ["C", 0.8333, 0.6667, 0.1817], ["C", 0.8333, 0.1667, 0.1817], ["Si", 1.0, 0.5, 0.2238], ["Si", 0.1667, 0.8333, 0.2238], ["Si", 0.0, 0.0, 0.2238], ["Si", 0.1667, 0.3333, 0.2238], ["Si", 0.3333, 0.6667, 0.2238], ["Si", 0.3333, 0.1667, 0.2238], ["Si", 0.5, 0.5, 0.2238], ["Si", 0.6667, 0.8333, 0.2238], ["Si", 0.5, 1.0, 0.2238], ["Si", 0.6667, 0.3333, 0.2238], ["Si", 0.8333, 0.6667, 0.2238], ["Si", 0.8333, 0.1667, 0.2238], ["C", 0.1667, 0.6667, 0.2378], ["C", 0.3333, 0.0, 0.2378], ["C", 0.1667, 0.1667, 0.2378], ["C", 0.3333, 0.5, 0.2378], ["C", 0.5, 0.8333, 0.2378], ["C", 0.5, 0.3333, 0.2378], ["C", 0.6667, 0.6667, 0.2378], ["C", 0.8333, 0.0, 0.2378], ["C", 0.6667, 0.1667, 0.2378], ["C", 0.8333, 0.5, 0.2378], ["C", 0.0, 0.8333, 0.2378], ["C", 0.0, 0.3333, 0.2378], ["H", 0.1667, 0.6667, 0.2616], ["H", 0.3333, 0.0, 0.2616], ["H", 0.1667, 0.1667, 0.2616], ["H", 0.3333, 0.5, 0.2616], ["H", 0.5, 0.8333, 0.2616], ["H", 0.5, 0.3333, 0.2616], ["H", 0.6667, 0.6667, 0.2616], ["H", 0.8333, 0.0, 0.2616], ["H", 0.6667, 0.1667, 0.2616], ["H", 0.8333, 0.5, 0.2616], ["H", 0.0, 0.8333, 0.2616], ["H", 0.0, 0.3333, 0.2616], ["O", 0.4841, 0.7719, 0.7904], ["O", 0.0117, 0.6909, 0.6844], ["Si", 0.365, 0.3652, 0.8059], ["O", 0.9321, 0.757, 0.8254], ["O", 0.9525, 0.8954, 0.6963], ["Si", 0.351, 0.0641, 0.716], ["Si", 0.8051, 0.733, 0.8022], ["O", 0.1039, 0.6295, 0.9155], ["O", 0.2789, 0.157, 0.7017], ["O", 0.2669, 0.901, 0.7057], ["Si", 0.7661, 0.7415, 0.9404], ["O", 0.5592, 0.5405, 0.742], ["O", 0.3527, 0.2634, 0.8341], ["O", 0.489, 0.7606, 0.8501], ["Si", 0.6151, 0.4569, 0.7649], ["Si", 0.008, 0.9985, 0.903], ["Be", 0.4389, 0.8839, 0.9264], ["Si", 0.4316, 0.59, 0.6671], ["O", 0.8579, 0.1682, 0.9632], ["O", 0.1477, 0.3166, 0.6443], ["O", 0.9967, 0.4938, 0.6472], ["O", 0.606, 0.2593, 0.8364], ["O", 0.8762, 0.8413, 0.7743], ["O", 0.6601, 0.4934, 0.8632], ["O", 0.6935, 0.0978, 0.6887], ["O", 0.9645, 0.4636, 0.8692], ["Si", 0.1397, 0.6567, 0.9497], ["O", 0.0637, 0.3131, 0.8422], ["Si", 0.5757, 0.5035, 0.8916], ["O", 0.9569, 0.5132, 0.7603], ["O", 0.5132, 0.8555, 0.6918], ["O", 0.5411, 0.9483, 0.7459], ["Si", 0.8855, 0.7362, 0.6822], ["O", 0.5809, 0.67, 0.6869], ["Si", 0.4158, 0.2448, 0.679], ["O", 0.006, 0.0302, 0.6435], ["O", 0.7284, 0.5721, 0.789], ["O", 0.5045, 0.0038, 0.6431], ["O", 0.6714, 0.8844, 0.6443], ["O", 0.5078, 0.357, 0.9137], ["O", 0.5214, 0.406, 0.6896], ["Si", 0.0151, 0.0017, 0.7779], ["O", 0.1422, 0.3147, 0.9631], ["Si", 0.5196, 0.7056, 0.8193], ["Be", 0.7069, 0.4255, 0.8394], ["Si", 0.9661, 0.463, 0.7931], ["O", 0.979, 0.0756, 0.8055], ["O", 0.4523, 0.7652, 0.9089], ["O", 0.4051, 0.109, 0.8713], ["O", 0.0325, 0.0755, 0.7453], ["O", 0.379, 0.0912, 0.751], ["Si", 0.9883, 0.5232, 0.6822], ["O", 0.4975, 0.4794, 0.965], ["O", 0.8641, 0.1751, 0.6434], ["Si", 0.5008, 0.3427, 0.9487], ["Si", 0.3045, 0.9933, 0.7805], ["O", 0.289, 0.8373, 0.7735], ["O", 0.9935, 0.137, 0.915], ["O", 0.3198, 0.4935, 0.6928], ["O", 0.9061, 0.8653, 0.9247], ["Si", 0.951, 0.2018, 0.8173], ["O", 0.1693, 0.8824, 0.8611], ["O", 0.1518, 0.9847, 0.7855], ["O", 0.3658, 0.6702, 0.6459], ["O", 0.8332, 0.7038, 0.6477], ["Si", 0.4308, 0.1674, 0.838], ["Si", 0.9529, 0.5589, 0.8957], ["Be", 0.7293, 0.2427, 0.8235], ["Si", 0.9416, 0.0212, 0.7147], ["O", 0.2756, 0.6437, 0.9634], ["O", 0.6815, 0.3785, 0.746], ["O", 0.8189, 0.6474, 0.9636], ["O", 0.6703, 0.632, 0.9155], ["O", 0.329, 0.9182, 0.9134], ["O", 0.4277, 0.5307, 0.8166], ["O", 0.0116, 0.0353, 0.9664], ["Si", 0.4102, 0.7997, 0.7623], ["O", 0.6745, 0.3143, 0.6489], ["O", 0.4979, 0.9638, 0.9592], ["O", 0.1011, 0.5527, 0.8165], ["O", 0.9944, 0.159, 0.6926], ["O", 0.2196, 0.3081, 0.7881], ["O", 0.3562, 0.1957, 0.6458], ["Si", 0.9964, 0.8163, 0.8581], ["O", 0.4803, 0.3482, 0.785], ["O", 0.1344, 0.5666, 0.6991], ["O", 0.694, 0.8091, 0.963], ["O", 0.4481, 0.5355, 0.8831], ["Be", 0.1234, 0.3355, 0.7688], ["O", 0.6912, 0.7623, 0.8193], ["Si", 0.0057, 0.1718, 0.6573], ["O", 0.1409, 0.3903, 0.7384], ["Be", 0.6891, 0.2597, 0.6816], ["O", 0.8437, 0.4002, 0.6995], ["O", 0.3937, 0.0536, 0.8109], ["O", 0.4713, 0.5002, 0.6432], ["Be", 0.836, 0.4367, 0.7365], ["O", 0.9856, 0.518, 0.966], ["O", 0.7861, 0.142, 0.8259], ["Si", 0.4096, 0.6658, 0.88], ["Si", 0.2712, 0.9821, 0.8892], ["O", 0.8223, 0.4669, 0.9177], ["O", 0.7721, 0.9561, 0.7236], ["O", 0.504, 0.166, 0.6944], ["Si", 0.0999, 0.4793, 0.8492], ["O", 0.189, 0.8541, 0.646], ["O", 0.9801, 0.3114, 0.7875], ["O", 0.7742, 0.6221, 0.7057], ["O", 0.2398, 0.5747, 0.8689], ["Be", 0.1798, 0.8244, 0.6788], ["Si", 0.0011, 0.167, 0.9501], ["Si", 0.5975, 0.9596, 0.6637], ["O", 0.9559, 0.9391, 0.8694], ["Be", 0.8188, 0.4873, 0.9499], ["O", 0.1482, 0.8013, 0.9642], ["Si", 0.2357, 0.5274, 0.7192], ["Si", 0.6017, 0.5563, 0.7074], ["O", 0.3701, 0.1952, 0.9636], ["Si", 0.6302, 0.9655, 0.7163], ["O", 0.1752, 0.0435, 0.9059], ["O", 0.9323, 0.6862, 0.8818], ["O", 0.8236, 0.4094, 0.8146], ["O", 0.6585, 0.3575, 0.9641], ["O", 0.3454, 0.6671, 0.7391]]}, "structure_after_r2scan": {"lattice_angstrom": [[9.228, 5.328, 0.0], [-9.228, 5.328, 0.0], [0.0, 0.0, 45.002]], "sites_fractional": [["Si", 0.0007, 0.5021, 0.6106], ["Si", 0.172, 0.8388, 0.6106], ["Si", 0.0036, 0.0044, 0.6074], ["Si", 0.166, 0.3339, 0.6079], ["Si", 0.3386, 0.6681, 0.6093], ["Si", 0.3394, 0.1746, 0.6095], ["Si", 0.4981, 0.502, 0.6081], ["Si", 0.669, 0.8447, 0.6082], ["Si", 0.5, 0.0028, 0.6068], ["Si", 0.6699, 0.3318, 0.6131], ["Si", 0.8342, 0.6747, 0.6109], ["Si", 0.8384, 0.1705, 0.6071], ["C", 0.1697, 0.6689, 0.597], ["C", 0.335, 0.0057, 0.5952], ["C", 0.1716, 0.1702, 0.5945], ["C", 0.3318, 0.5004, 0.5943], ["C", 0.4997, 0.8355, 0.594], ["C", 0.5067, 0.3383, 0.5961], ["C", 0.6672, 0.6727, 0.5964], ["C", 0.8367, 0.0034, 0.5935], ["C", 0.67, 0.1694, 0.5952], ["C", 0.8337, 0.5042, 0.5979], ["C", 0.0026, 0.8359, 0.596], ["C", 0.002, 0.3389, 0.5944], ["Si", 0.1671, 0.6667, 0.554], ["Si", 0.3331, 0.0011, 0.5532], ["Si", 0.1681, 0.1673, 0.5528], ["Si", 0.3322, 0.4997, 0.5527], ["Si", 0.4996, 0.8332, 0.5526], ["Si", 0.5018, 0.334, 0.5537], ["Si", 0.667, 0.6679, 0.5535], ["Si", 0.8335, 0.0002, 0.5523], ["Si", 0.6675, 0.1678, 0.5532], ["Si", 0.8328, 0.5005, 0.5544], ["Si", 0.0004, 0.8334, 0.5535], ["Si", 0.0004, 0.3348, 0.5528], ["C", 0.1667, 0.5, 0.5391], ["C", 0.3333, 0.8333, 0.5391], ["C", 0.1667, 1.0, 0.5391], ["C", 0.3333, 0.3333, 0.5391], ["C", 0.5, 0.6667, 0.5391], ["C", 0.5, 0.1667, 0.5391], ["C", 0.6667, 0.5, 0.5391], ["C", 0.8333, 0.8333, 0.5391], ["C", 0.6667, 1.0, 0.5391], ["C", 0.8333, 0.3333, 0.5391], ["C", 0.0, 0.6667, 0.5391], ["C", 0.0, 0.1667, 0.5391], ["Si", 0.1667, 0.5, 0.4971], ["Si", 0.3333, 0.8333, 0.4971], ["Si", 0.1667, 1.0, 0.4971], ["Si", 0.3333, 0.3333, 0.4971], ["Si", 0.5, 0.6667, 0.4971], ["Si", 0.5, 0.1667, 0.4971], ["Si", 0.6667, 0.5, 0.4971], ["Si", 0.8333, 0.8333, 0.4971], ["Si", 0.6667, 1.0, 0.4971], ["Si", 0.8333, 0.3333, 0.4971], ["Si", 0.0, 0.6667, 0.4971], ["Si", 0.0, 0.1667, 0.4971], ["C", 0.1667, 0.6667, 0.483], ["C", 0.3333, 0.0, 0.483], ["C", 0.1667, 0.1667, 0.483], ["C", 0.3333, 0.5, 0.483], ["C", 0.5, 0.8333, 0.483], ["C", 0.5, 0.3333, 0.483], ["C", 0.6667, 0.6667, 0.483], ["C", 0.8333, 0.0, 0.483], ["C", 0.6667, 0.1667, 0.483], ["C", 0.8333, 0.5, 0.483], ["C", 0.0, 0.8333, 0.483], ["C", 0.0, 0.3333, 0.483], ["Si", 0.1667, 0.6667, 0.4411], ["Si", 0.3333, 0.0, 0.4411], ["Si", 0.1667, 0.1667, 0.4411], ["Si", 0.3333, 0.5, 0.4411], ["Si", 0.5, 0.8333, 0.4411], ["Si", 0.5, 0.3333, 0.4411], ["Si", 0.6667, 0.6667, 0.4411], ["Si", 0.8333, 0.0, 0.4411], ["Si", 0.6667, 0.1667, 0.4411], ["Si", 0.8333, 0.5, 0.4411], ["Si", 0.0, 0.8333, 0.4411], ["Si", 0.0, 0.3333, 0.4411], ["C", 1.0, 0.5, 0.4272], ["C", 0.1667, 0.8333, 0.4272], ["C", 0.0, 0.0, 0.4272], ["C", 0.1667, 0.3333, 0.4272], ["C", 0.3333, 0.6667, 0.4272], ["C", 0.3333, 0.1667, 0.4272], ["C", 0.5, 0.5, 0.4272], ["C", 0.6667, 0.8333, 0.4272], ["C", 0.5, 1.0, 0.4272], ["C", 0.6667, 0.3333, 0.4272], ["C", 0.8333, 0.6667, 0.4272], ["C", 0.8333, 0.1667, 0.4272], ["Si", 1.0, 0.5, 0.3852], ["Si", 0.1667, 0.8333, 0.3852], ["Si", 0.0, 0.0, 0.3852], ["Si", 0.1667, 0.3333, 0.3852], ["Si", 0.3333, 0.6667, 0.3852], ["Si", 0.3333, 0.1667, 0.3852], ["Si", 0.5, 0.5, 0.3852], ["Si", 0.6667, 0.8333, 0.3852], ["Si", 0.5, 1.0, 0.3852], ["Si", 0.6667, 0.3333, 0.3852], ["Si", 0.8333, 0.6667, 0.3852], ["Si", 0.8333, 0.1667, 0.3852], ["C", 0.1667, 0.6667, 0.3711], ["C", 0.3333, 0.0, 0.3711], ["C", 0.1667, 0.1667, 0.3711], ["C", 0.3333, 0.5, 0.3711], ["C", 0.5, 0.8333, 0.3711], ["C", 0.5, 0.3333, 0.3711], ["C", 0.6667, 0.6667, 0.3711], ["C", 0.8333, 0.0, 0.3711], ["C", 0.6667, 0.1667, 0.3711], ["C", 0.8333, 0.5, 0.3711], ["C", 0.0, 0.8333, 0.3711], ["C", 0.0, 0.3333, 0.3711], ["H", 0.1667, 0.6667, 0.3474], ["H", 0.3333, 0.0, 0.3474], ["H", 0.1667, 0.1667, 0.3474], ["H", 0.3333, 0.5, 0.3474], ["H", 0.5, 0.8333, 0.3474], ["H", 0.5, 0.3333, 0.3474], ["H", 0.6667, 0.6667, 0.3474], ["H", 0.8333, 0.0, 0.3474], ["H", 0.6667, 0.1667, 0.3474], ["H", 0.8333, 0.5, 0.3474], ["H", 0.0, 0.8333, 0.3474], ["H", 0.0, 0.3333, 0.3474], ["Si", 0.9955, 0.4972, 0.0029], ["Si", 0.1625, 0.828, 0.9999], ["Si", 0.0009, 0.0027, 0.0015], ["Si", 0.1637, 0.3295, 0.9996], ["Si", 0.3234, 0.6602, 0.999], ["Si", 0.3363, 0.1656, 0.9997], ["Si", 0.497, 0.4946, 0.001], ["Si", 0.6682, 0.8253, 0.9984], ["Si", 0.4965, 0.9865, 0.9939], ["Si", 0.6616, 0.3299, 0.0014], ["Si", 0.8293, 0.6623, 0.0009], ["Si", 0.8325, 0.1631, 0.9993], ["C", 0.1629, 0.6639, 0.0155], ["C", 0.3329, 0.9953, 0.0115], ["C", 0.1701, 0.1669, 0.0144], ["C", 0.3299, 0.497, 0.0127], ["C", 0.4981, 0.8251, 0.0114], ["C", 0.4981, 0.33, 0.0156], ["C", 0.6639, 0.6611, 0.0144], ["C", 0.8295, 0.996, 0.014], ["C", 0.6624, 0.1605, 0.0109], ["C", 0.8289, 0.4962, 0.0148], ["C", 0.9971, 0.8315, 0.0132], ["C", 0.9978, 0.3307, 0.0142], ["Si", 0.1666, 0.6665, 0.0566], ["Si", 0.3337, 0.9991, 0.0547], ["Si", 0.168, 0.1672, 0.056], ["Si", 0.3325, 0.4996, 0.0555], ["Si", 0.4997, 0.8319, 0.0546], ["Si", 0.4995, 0.3326, 0.0566], ["Si", 0.666, 0.6659, 0.0561], ["Si", 0.8319, 0.999, 0.0558], ["Si", 0.6652, 0.1645, 0.0548], ["Si", 0.8321, 0.4994, 0.0566], ["Si", 0.9995, 0.8332, 0.0558], ["Si", 0.9997, 0.3327, 0.0561], ["C", 0.1667, 0.5, 0.0698], ["C", 0.3333, 0.8333, 0.0698], ["C", 0.1667, 1.0, 0.0698], ["C", 0.3333, 0.3333, 0.0698], ["C", 0.5, 0.6667, 0.0698], ["C", 0.5, 0.1667, 0.0698], ["C", 0.6667, 0.5, 0.0698], ["C", 0.8333, 0.8333, 0.0698], ["C", 0.6667, 1.0, 0.0698], ["C", 0.8333, 0.3333, 0.0698], ["C", 0.0, 0.6667, 0.0698], ["C", 0.0, 0.1667, 0.0698], ["Si", 0.1667, 0.5, 0.1119], ["Si", 0.3333, 0.8333, 0.1119], ["Si", 0.1667, 1.0, 0.1119], ["Si", 0.3333, 0.3333, 0.1119], ["Si", 0.5, 0.6667, 0.1119], ["Si", 0.5, 0.1667, 0.1119], ["Si", 0.6667, 0.5, 0.1119], ["Si", 0.8333, 0.8333, 0.1119], ["Si", 0.6667, 1.0, 0.1119], ["Si", 0.8333, 0.3333, 0.1119], ["Si", 0.0, 0.6667, 0.1119], ["Si", 0.0, 0.1667, 0.1119], ["C", 0.1667, 0.6667, 0.1259], ["C", 0.3333, 0.0, 0.1259], ["C", 0.1667, 0.1667, 0.1259], ["C", 0.3333, 0.5, 0.1259], ["C", 0.5, 0.8333, 0.1259], ["C", 0.5, 0.3333, 0.1259], ["C", 0.6667, 0.6667, 0.1259], ["C", 0.8333, 0.0, 0.1259], ["C", 0.6667, 0.1667, 0.1259], ["C", 0.8333, 0.5, 0.1259], ["C", 0.0, 0.8333, 0.1259], ["C", 0.0, 0.3333, 0.1259], ["Si", 0.1667, 0.6667, 0.1679], ["Si", 0.3333, 0.0, 0.1679], ["Si", 0.1667, 0.1667, 0.1679], ["Si", 0.3333, 0.5, 0.1679], ["Si", 0.5, 0.8333, 0.1679], ["Si", 0.5, 0.3333, 0.1679], ["Si", 0.6667, 0.6667, 0.1679], ["Si", 0.8333, 0.0, 0.1679], ["Si", 0.6667, 0.1667, 0.1679], ["Si", 0.8333, 0.5, 0.1679], ["Si", 0.0, 0.8333, 0.1679], ["Si", 0.0, 0.3333, 0.1679], ["C", 1.0, 0.5, 0.1817], ["C", 0.1667, 0.8333, 0.1817], ["C", 0.0, 0.0, 0.1817], ["C", 0.1667, 0.3333, 0.1817], ["C", 0.3333, 0.6667, 0.1817], ["C", 0.3333, 0.1667, 0.1817], ["C", 0.5, 0.5, 0.1817], ["C", 0.6667, 0.8333, 0.1817], ["C", 0.5, 1.0, 0.1817], ["C", 0.6667, 0.3333, 0.1817], ["C", 0.8333, 0.6667, 0.1817], ["C", 0.8333, 0.1667, 0.1817], ["Si", 1.0, 0.5, 0.2238], ["Si", 0.1667, 0.8333, 0.2238], ["Si", 0.0, 0.0, 0.2238], ["Si", 0.1667, 0.3333, 0.2238], ["Si", 0.3333, 0.6667, 0.2238], ["Si", 0.3333, 0.1667, 0.2238], ["Si", 0.5, 0.5, 0.2238], ["Si", 0.6667, 0.8333, 0.2238], ["Si", 0.5, 1.0, 0.2238], ["Si", 0.6667, 0.3333, 0.2238], ["Si", 0.8333, 0.6667, 0.2238], ["Si", 0.8333, 0.1667, 0.2238], ["C", 0.1667, 0.6667, 0.2378], ["C", 0.3333, 0.0, 0.2378], ["C", 0.1667, 0.1667, 0.2378], ["C", 0.3333, 0.5, 0.2378], ["C", 0.5, 0.8333, 0.2378], ["C", 0.5, 0.3333, 0.2378], ["C", 0.6667, 0.6667, 0.2378], ["C", 0.8333, 0.0, 0.2378], ["C", 0.6667, 0.1667, 0.2378], ["C", 0.8333, 0.5, 0.2378], ["C", 0.0, 0.8333, 0.2378], ["C", 0.0, 0.3333, 0.2378], ["H", 0.1667, 0.6667, 0.2616], ["H", 0.3333, 0.0, 0.2616], ["H", 0.1667, 0.1667, 0.2616], ["H", 0.3333, 0.5, 0.2616], ["H", 0.5, 0.8333, 0.2616], ["H", 0.5, 0.3333, 0.2616], ["H", 0.6667, 0.6667, 0.2616], ["H", 0.8333, 0.0, 0.2616], ["H", 0.6667, 0.1667, 0.2616], ["H", 0.8333, 0.5, 0.2616], ["H", 0.0, 0.8333, 0.2616], ["H", 0.0, 0.3333, 0.2616], ["O", 0.473, 0.761, 0.7906], ["O", 0.0073, 0.6837, 0.6843], ["Si", 0.3546, 0.3555, 0.8055], ["O", 0.9248, 0.7487, 0.8263], ["O", 0.9451, 0.8856, 0.6959], ["Si", 0.3438, 0.0542, 0.7156], ["Si", 0.7961, 0.7219, 0.8035], ["O", 0.1037, 0.6242, 0.9154], ["O", 0.2695, 0.1452, 0.7014], ["O", 0.2628, 0.8914, 0.7051], ["Si", 0.7663, 0.7391, 0.9402], ["O", 0.5646, 0.5438, 0.7431], ["O", 0.3415, 0.2513, 0.8332], ["O", 0.4787, 0.7496, 0.8501], ["Si", 0.6077, 0.4495, 0.766], ["Si", 0.0091, 0.9966, 0.9029], ["Be", 0.4358, 0.8771, 0.9264], ["Si", 0.4285, 0.5859, 0.6673], ["O", 0.8585, 0.1667, 0.963], ["O", 0.144, 0.3117, 0.6445], ["O", 0.9932, 0.4886, 0.6471], ["O", 0.5967, 0.2591, 0.8328], ["O", 0.8676, 0.8212, 0.7744], ["O", 0.661, 0.4895, 0.8629], ["O", 0.6861, 0.0891, 0.689], ["O", 0.962, 0.4578, 0.8691], ["Si", 0.1384, 0.6522, 0.9497], ["O", 0.0483, 0.2967, 0.8418], ["Si", 0.5775, 0.4993, 0.8915], ["O", 0.9555, 0.5078, 0.7605], ["O", 0.5052, 0.8469, 0.6913], ["O", 0.5334, 0.9372, 0.7458], ["Si", 0.88, 0.7269, 0.6817], ["O", 0.5759, 0.6642, 0.6878], ["Si", 0.4081, 0.2381, 0.6794], ["O", 0.0029, 0.026, 0.6434], ["O", 0.711, 0.5541, 0.7931], ["O", 0.5005, 0.999, 0.6432], ["O", 0.6677, 0.8794, 0.6444], ["O", 0.5095, 0.3538, 0.9138], ["O", 0.5099, 0.398, 0.6912], ["Si", 0.0025, 0.9853, 0.7776], ["O", 0.1422, 0.3126, 0.9631], ["Si", 0.5115, 0.6966, 0.8193], ["Be", 0.6999, 0.425, 0.8367], ["Si", 0.963, 0.4542, 0.793], ["O", 0.9626, 0.0603, 0.8043], ["O", 0.4435, 0.7538, 0.9089], ["O", 0.406, 0.1041, 0.8702], ["O", 0.0208, 0.0601, 0.7451], ["O", 0.3707, 0.08, 0.7506], ["Si", 0.9827, 0.5155, 0.6821], ["O", 0.4971, 0.4768, 0.9648], ["O", 0.8609, 0.1707, 0.6435], ["Si", 0.5015, 0.3406, 0.9489], ["Si", 0.2947, 0.9817, 0.78], ["O", 0.2786, 0.8257, 0.7727], ["O", 0.996, 0.1359, 0.9148], ["O", 0.3137, 0.4874, 0.6923], ["O", 0.9062, 0.8632, 0.9245], ["Si", 0.9365, 0.1878, 0.8165], ["O", 0.1678, 0.8783, 0.8606], ["O", 0.1427, 0.9744, 0.7852], ["O", 0.3645, 0.6666, 0.6458], ["O", 0.8296, 0.6973, 0.6473], ["Si", 0.4236, 0.1591, 0.8367], ["Si", 0.9522, 0.5533, 0.8957], ["Be", 0.7231, 0.2391, 0.8233], ["Si", 0.9331, 0.0105, 0.7142], ["O", 0.2744, 0.6404, 0.9634], ["O", 0.6794, 0.3755, 0.7473], ["O", 0.8192, 0.6458, 0.9634], ["O", 0.6714, 0.6291, 0.9153], ["O", 0.3291, 0.914, 0.9126], ["O", 0.425, 0.5219, 0.8164], ["O", 0.0108, 0.0333, 0.9662], ["Si", 0.4014, 0.7892, 0.7621], ["O", 0.671, 0.311, 0.6489], ["O", 0.4953, 0.9585, 0.9591], ["O", 0.1002, 0.54, 0.8162], ["O", 0.9877, 0.1498, 0.6926], ["O", 0.2063, 0.3001, 0.7891], ["O", 0.3531, 0.1938, 0.6459], ["Si", 0.9943, 0.8114, 0.8585], ["O", 0.4636, 0.3365, 0.783], ["O", 0.1266, 0.5566, 0.6996], ["O", 0.6933, 0.8062, 0.9627], ["O", 0.4482, 0.5287, 0.883], ["Be", 0.1122, 0.3227, 0.7685], ["O", 0.6845, 0.759, 0.8191], ["Si", 0.0019, 0.1666, 0.6573], ["O", 0.137, 0.3779, 0.738], ["Be", 0.6852, 0.2555, 0.6811], ["O", 0.8377, 0.3931, 0.6996], ["O", 0.3838, 0.0412, 0.8104], ["O", 0.473, 0.4992, 0.6436], ["Be", 0.8328, 0.4319, 0.7371], ["O", 0.9845, 0.5144, 0.9659], ["O", 0.7718, 0.1313, 0.8249], ["Si", 0.4029, 0.6539, 0.8801], ["Si", 0.2719, 0.9787, 0.8885], ["O", 0.8221, 0.4624, 0.9178], ["O", 0.7634, 0.9442, 0.723], ["O", 0.4973, 0.1597, 0.6944], ["Si", 0.0933, 0.4652, 0.8491], ["O", 0.1842, 0.8488, 0.6458], ["O", 0.968, 0.2984, 0.7866], ["O", 0.7685, 0.6102, 0.7047], ["O", 0.2337, 0.555, 0.869], ["Be", 0.1745, 0.8167, 0.6783], ["Si", 0.0016, 0.1657, 0.9499], ["Si", 0.5919, 0.953, 0.6636], ["O", 0.9552, 0.9355, 0.8694], ["Be", 0.8193, 0.4843, 0.95], ["O", 0.1464, 0.7968, 0.964], ["Si", 0.2291, 0.5171, 0.7191], ["Si", 0.5976, 0.5507, 0.708], ["O", 0.3702, 0.1934, 0.9635], ["Si", 0.622, 0.9548, 0.7161], ["O", 0.1762, 0.0401, 0.9054], ["O", 0.9329, 0.6825, 0.8824], ["O", 0.8237, 0.4045, 0.8149], ["O", 0.6586, 0.3556, 0.9641], ["O", 0.3393, 0.6567, 0.739]]}, "definitions": "The barrier for holes is the channel's valence edge less the insulator's, and that for electrons is the insulator's conduction edge less the channel's. By our own rule, the glass's valence edge passes over one filled level for every 20 anions, which in oxides usually puts it 0.2 to 0.7 eV under the highest, and with nitrogen can put it further. Its conduction edge passes over up to as many empty levels that are spread over fewer than ten atoms.", "run_times": ["r²SCAN and HSE06 on the channel's crystal (8 atoms): 8 s on 16 vCPUs (Intel Xeon).", "melt, quench and vibrations of the glass with PET-MAD, 6 runs (126 atoms): 2,245 to 2,468 s each on 4 vCPUs (AMD EPYC).", "r²SCAN relaxation of the glass in the DFT code, 6 runs (126 atoms): 110 to 371 s each on 16 vCPUs (AMD EPYC).", "levels of the glass in the DFT code, once with HSE06 and twice with dielectric-dependent PBE0, 6 runs (126 atoms): 200 to 376 s each on 16 vCPUs (AMD EPYC, Intel Xeon).", "melt and quench of the insulator on the channel with PET-MAD, 10 runs (292 atoms): 697 to 2,661 s each on 16 vCPUs (AMD EPYC, Intel Xeon).", "r²SCAN relaxation of the stack in the DFT code, 10 runs (388 atoms): 176 to 300 s each on 16 vCPUs (AMD EPYC, Intel Xeon)."]}